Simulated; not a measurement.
{"formula": "Si", "space_group": "C2/m", "property": "Bader charges", "method": {"name": "r²SCAN, with Bader's analysis of the density", "program": "our DFT code", "known_error": "In our tests on over 100 crystals, our DFT code's and VASP's mean charges of an element differed by 0.01 e in the median, and by about 0.3 e at most, in perchlorates, where our DFT code's match a calculation with all the electrons."}, "notes": ["Sites are numbered by element in the order of the structure's list, and are given only where an element's atoms differ by 0.05 e or more.", "A Bader charge is not an oxidation state: in a salt it's usually smaller, and in an alloy it also counts how the atoms share the space.", "Our own script averages the atoms' charges, and gives any maximum of the density on a bond between two like atoms of a non-metal or metalloid to those atoms."], "caution": "The crystal's structure or ground state is in some doubt; see the notes after the results.", "structure": {"cell": {"a": 13.846, "b": 3.847, "c": 6.338, "beta": 96.8}, "sites": [["Si", "4i", 0.0556, 0, 0.3743], ["Si", "4i", 0.2128, 0, 0.5575], ["Si", "4i", 0.273, 0, 0.9146], ["Si", "4i", 0.441, 0, 0.8465]], "relaxed_in": "r²SCAN", "starting_structure": "a calculated one from the Alexandria database"}, "values": {"mean_charges_e": {"Si": 0.0}, "charges_of_unlike_sites_e": {"Si1": 0.04, "Si2": -0.07, "Si3": 0.02, "Si4": 0.01}, "mean_basin_volumes_Å3": {"Si": 21.0}}, "ground_state": {"method": "r²SCAN", "program": "our DFT code", "energy_above_hull_meV_per_atom": 82, "magnetic_order": "none"}, "notes_on_the_results": {"notes": ["The remaining notes are on the crystal's structure and ground state.", "Another structure of this formula, a measured one (COD 4104917) in space group Fd-3m, lies 82 meV per atom below the crystal.", "In r²SCAN, a gap as narrow as this crystal's is often half the real one, or less."]}, "run_times": {"this_property": ["Our DFT code, r²SCAN single point with Bader charges (8 atoms, 240 k-points): 12 s on 4 vCPUs (AMD EPYC)."]}}